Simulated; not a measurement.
{"formula": "UPS", "space_group": "P4/nmm", "property": "orbital make-up of the electronic states", "method": {"name": "r²SCAN, with Löwdin's projections of the states", "program": "our DFT code", "known_error": "In our tests on 61 crystals, our DFT code and VASP agreed within 0.05 eV on a centre and 1 point on a share nine times in ten, but another choice of orbitals often changes a share by 10 to 60% of itself, and typically moves a centre by 0.1 eV, or by 0.3 for an early metal's d and 0.7 for a metal's p."}, "notes": ["Our DFT code projects the states on free atoms' orbitals, made orthogonal by Löwdin's method, and our own script averages over energy, so counts and shares are approximate.", "A shell's centre is the mean energy of the middle 80% of its filled states, over all its element's atoms, and its marks are the means around their 10% and 90% points. Its count includes its share of the bonds, so a formally empty shell has one too.", "Energies are from the Fermi level, and states are counted down to −12 eV, or −17 for U 6d, P 3p and S 3p. A shell may have gaps between its marks, so its centre is a mean and needn't be a level. Weight in a distant band can pull a mark far out, and the centre too.", "In reality the 5f states of U are much changed by spin–orbit coupling and by correlation, which are left out, so their figures are only a rough guide.", "Densities of states are of both spins, and are converged to about 5%, except beside narrow peaks and in dips. Those at the Fermi level are averaged over about 0.1 eV, so beside a steep edge they take in its tail.", "The rest of the states lies in shells that aren't named, such as most elements' outer s, or in no orbital, as between the atoms. Most metals' empty p shells aren't projected on, so their neighbours' counts and shares take in part of that weight.", "The d shell of U is wide enough to take in part of the neighbours' states, so its weight in the filled states and at the Fermi level can be too high.", "The remaining notes are on the crystal's structure and ground state.", "A real form can lie above another if it is made at high pressure or temperature. DFT can also misrank two forms, as r²SCAN puts rutile above anatase, and hcp Co above bcc.", "A partly filled 5f shell has several states in r²SCAN, and a calculation can end in one that is up to 0.1 eV per atom above the lowest, with another gap and another ranking of the magnetic orders. In our tests, r²SCAN's volumes for metals with moments on uranium ran from 4% too small to 7% too large.", "DFT can miss strong correlation in the 5f bands of uranium, so the real states at the Fermi level may be quite different.", "r²SCAN can give a metal moments that are too large, or that the real one lacks, and can choose the wrong order."], "caution": "The crystal's structure or ground state is in some doubt; see the notes after the results.", "structure": {"origin_choice": 2, "cell": {"a": 3.805, "c": 8.289}, "sites": [["U", "2c", 0.25, 0.25, 0.2703], ["P", "2a", 0.75, 0.25, 0], ["S", "2c", 0.25, 0.25, 0.6301]], "relaxed_in": "r²SCAN", "starting_structure": "a measured one from the Crystallography Open Database"}, "values": {"filled_shells": {"U 6d": {"electrons_per_atom": 2.4, "centre_eV": null, "lower_mark_eV": null, "upper_mark_eV": -1.6}, "U 5f": {"electrons_per_atom": 3.0, "centre_eV": -0.67, "lower_mark_eV": -3.2, "upper_mark_eV": -0.1}, "P 3p": {"electrons_per_atom": 3.3, "centre_eV": -3.33, "lower_mark_eV": null, "upper_mark_eV": -1.4}, "S 3p": {"electrons_per_atom": 4.4, "centre_eV": -3.99, "lower_mark_eV": -5.5, "upper_mark_eV": -2.5}}, "states_at_the_fermi_level_per_eV_per_atom": 0.46, "mean_states_per_eV_per_atom_in_ranges_from_the_fermi_level": {"−1.5 to 0 eV": 0.68, "−0.3 to 0 eV": 1.15, "0 to 0.3 eV": 0.49, "0 to 1.5 eV": 0.9}, "shares_at_the_fermi_level_percent": {"U 5f": 75, "P 3p": 10, "U 6d": 8, "S 3p": 4, "the rest": 3}, "states_at_the_fermi_level_per_eV_per_atom_of_its_element": {"U 6d": 0.11, "U 5f": 1.03, "P 3p": 0.14, "S 3p": 0.049}}, "ground_state": {"method": "r²SCAN", "program": "our DFT code", "energy_above_hull_meV_per_atom": 21, "magnetic_order": "ferromagnetic", "kind_of_order_is_decided_in_this_method": false}, "notes_on_the_results": {"notes": ["Part of U 6d lies far down, among the s bands, which pull its lower mark down to −12.5 eV, and can pull its centre too, which comes out at −4.99 eV, so neither is given as a value.", "Part of P 3p lies far down, among the s bands, which pull its lower mark down to −7.0 eV, so that isn't given as a value.", "Within 1.5 eV of the Fermi level the density of states, per eV and atom and averaged over about 0.1 eV, is highest (1.87) at +1.45 eV. Within 1.5 eV of the Fermi level it is lowest (0.14) at −1.10 eV.", "The remaining notes are on the crystal's structure and ground state.", "The crystal lies 21 meV per atom above another structure of this formula, one from our own calculations in space group I4mm.", "The ground state's moments on uranium are the spins alone, without the orbital moments that spin–orbit coupling brings. The real moments on uranium, and their order, may be quite different, and in many such metals they vanish.", "The magnetic order is undecided, since the lowest states are too close to rank with confidence.", "Spin–orbit coupling takes the ground state's density of states at the Fermi level from 0.46 to 0.60 per eV per atom."]}, "run_times": {"this_property": ["Our DFT code, r²SCAN single point with density of states, 2 runs (6 atoms, 2,312-point k-mesh for the density of states, spin-polarised): 17 s (405 k-points) and 30 s (1,372 k-points) on 16 vCPUs (AMD EPYC)."]}}